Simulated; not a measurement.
{"series": "Binding of L, with a charge of −1, to give Au(I) with 1 × L, at a net charge of 0", "what_changes": "the ligand L", "about": "These values are gathered from the members' own records, and the series may have further members that aren't given here. A pair of members is compared in the methods that have both. The methods disagree on it if two put it in opposite orders, each by more than any stated margin, and it's otherwise too close to tell if one is within that margin. Signs are counted likewise. A percentage is null where the mean size is within the margin. Agreement between methods doesn't show that they're right.", "quantities": [{"quantity": "log₁₀ K of binding, with 12 outer waters", "methods_and_checks": ["Single points in def2-TZVPD and SMD water, with any CCSD(T) in a local approximation (DLPNO) and near its basis limit, on B3LYP-D4's structures and vibrations of the lowest forms that a learned potential proposed, at 25 °C. Any CCSD(T) has ωB97M-V's outer waters. All methods share their arrangements, which scatter by about 6 kJ/mol a solute, so small differences between members may be chance. Against 553 binding constants that were measured, or follow from measured constants, ωB97M-V's values with 12 outer waters were 2.5 powers of ten off on average (50% of their mean size), with a mean error of +1.8. The other methods' average misses were: PBE0-D3(BJ) 3.3, r²SCAN-D4 2.9, CCSD(T) 2.5 (on 131). Between like-charged cases that differ only in the ion or the ligand, the 2741 changes were off by 67% of their measured mean size, and 92% of the 1754 of a power of ten or more had the right sign. Within one oxidation state, the 2708 changes were off by 67% of their measured mean size, and 92% of the 1736 of a power of ten or more had the right sign. The check of ωB97M-V, whose marks were 2 powers of ten, 50% and 85%, was missed."], "members": [{"member": "1,2,4-triazole, as C₂H₂N₃⁻", "note": "[Au(H₂O)₂]⁺ + C₂H₂N₃⁻ ⇌ [Au(C₂H₃N₃)(OH)] + H₂O.", "ωB97M-V": 12.6, "PBE0-D3(BJ)": 13.2, "r²SCAN-D4": 13.0, "CCSD(T)": 15.0}, {"member": "5-aminotetrazolate, as CH₂N₅⁻", "note": "[Au(H₂O)₂]⁺ + CH₂N₅⁻ ⇌ [Au(CH₂N₅)(H₂O)] + H₂O.", "ωB97M-V": 13.7, "PBE0-D3(BJ)": 14.2, "r²SCAN-D4": 13.9, "CCSD(T)": 15.4}, {"member": "acetate, as C₂H₃O₂⁻", "note": "[Au(H₂O)₂]⁺ + C₂H₃O₂⁻ ⇌ [Au(C₂H₃O₂)(H₂O)] + H₂O.", "ωB97M-V": 4.8, "PBE0-D3(BJ)": 3.5, "r²SCAN-D4": 4.4, "CCSD(T)": 6.6}, {"member": "acetylacetonate, as C₅H₇O₂⁻", "note": "[Au(H₂O)₂]⁺ + C₅H₇O₂⁻ ⇌ [Au(C₅H₇O₂)(H₂O)] + H₂O.", "ωB97M-V": 12.8, "PBE0-D3(BJ)": 12.3, "r²SCAN-D4": 11.0, "CCSD(T)": 16.4}, {"member": "benzotriazole, as C₆H₄N₃⁻", "note": "[Au(H₂O)₂]⁺ + C₆H₄N₃⁻ ⇌ [Au(C₆H₄N₃)(H₂O)] + H₂O.", "ωB97M-V": 13.6, "PBE0-D3(BJ)": 14.1, "r²SCAN-D4": 13.7, "CCSD(T)": 15.5}, {"member": "bromide, as Br⁻", "note": "[Au(H₂O)₂]⁺ + Br⁻ ⇌ [AuBr(H₂O)] + H₂O.", "ωB97M-V": 10.0, "PBE0-D3(BJ)": 10.4, "r²SCAN-D4": 9.2, "CCSD(T)": 12.3}, {"member": "chloride, as Cl⁻", "note": "[Au(H₂O)₂]⁺ + Cl⁻ ⇌ [AuCl(H₂O)] + H₂O.", "ωB97M-V": 7.4, "PBE0-D3(BJ)": 7.2, "r²SCAN-D4": 6.5, "CCSD(T)": 10.0}, {"member": "glycinate, as C₂H₄NO₂⁻", "note": "[Au(H₂O)₂]⁺ + C₂H₄NO₂⁻ ⇌ [Au(C₂H₄NO₂)(H₂O)] + H₂O.", "ωB97M-V": 9.9, "PBE0-D3(BJ)": 9.7, "r²SCAN-D4": 8.6, "CCSD(T)": 12.4}, {"member": "imidazole, as C₃H₃N₂⁻", "note": "[Au(H₂O)₂]⁺ + C₃H₃N₂⁻ ⇌ [Au(C₃H₄N₂)(OH)] + H₂O.", "ωB97M-V": 20.2, "PBE0-D3(BJ)": 19.3, "r²SCAN-D4": 20.2, "CCSD(T)": 22.8}, {"member": "iodide, as I⁻", "note": "[Au(H₂O)₂]⁺ + I⁻ ⇌ [AuI(H₂O)] + H₂O.", "ωB97M-V": 11.3, "PBE0-D3(BJ)": 10.8, "r²SCAN-D4": 10.3, "CCSD(T)": 13.6}, {"member": "nitrate, as NO₃⁻", "note": "[Au(H₂O)₂]⁺ + NO₃⁻ ⇌ [Au(NO₃)(H₂O)] + H₂O.", "ωB97M-V": -0.1, "PBE0-D3(BJ)": 0.0, "r²SCAN-D4": 0.5, "CCSD(T)": 1.6}, {"member": "pyrazole, as C₃H₃N₂⁻", "note": "[Au(H₂O)₂]⁺ + C₃H₃N₂⁻ ⇌ [Au(C₃H₄N₂)(OH)] + H₂O.", "ωB97M-V": 17.0, "PBE0-D3(BJ)": 17.2, "r²SCAN-D4": 16.9, "CCSD(T)": 19.2}], "agreement": {"margin": 0.5, "all methods": {"on_each_member's_sign": {"agree": 11, "disagree": 0, "too_close_to_tell": 1}, "on_each_pair's_order": {"agree": 58, "disagree": 3, "too_close_to_tell": 5}}, "PBE0-D3(BJ) against ωB97M-V": {"on_each_member's_sign": {"agree": 11, "disagree": 0, "too_close_to_tell": 1}, "on_each_pair's_order": {"agree": 62, "disagree": 0, "too_close_to_tell": 4}, "mean_difference": -0.108, "mean_absolute_difference_as_percent_of_the_mean_size": 4.4, "mean_absolute_difference_in_changes_between_members_as_percent_of_their_mean_size": 11.5}, "r²SCAN-D4 against ωB97M-V": {"on_each_member's_sign": {"agree": 11, "disagree": 0, "too_close_to_tell": 1}, "on_each_pair's_order": {"agree": 63, "disagree": 0, "too_close_to_tell": 3}, "mean_difference": -0.417, "mean_absolute_difference_as_percent_of_the_mean_size": 5.7, "mean_absolute_difference_in_changes_between_members_as_percent_of_their_mean_size": 14.3}, "CCSD(T) against ωB97M-V": {"on_each_member's_sign": {"agree": 11, "disagree": 0, "too_close_to_tell": 1}, "on_each_pair's_order": {"agree": 59, "disagree": 2, "too_close_to_tell": 5}, "mean_difference": 2.3, "mean_absolute_difference_as_percent_of_the_mean_size": 20.7, "mean_absolute_difference_in_changes_between_members_as_percent_of_their_mean_size": 9.4}}}, {"quantity": "log₁₀ K of binding, with no outer waters", "methods_and_checks": ["Single points in def2-TZVPD and SMD water, with any CCSD(T) in a local approximation (DLPNO) and near its basis limit, on B3LYP-D4's structures and vibrations of the lowest forms that a learned potential proposed, at 25 °C. Each species' form was chosen by ωB97M-V, allowing for outer waters, and so needn't be its lowest without them, or in another method. Against 553 binding constants that were measured, or follow from measured constants, ωB97M-V's values with no outer waters were 9.3 powers of ten off on average (185% of their mean size), with a mean error of +9.3. The other methods' average misses were: PBE0-D3(BJ) 10.0, r²SCAN-D4 10.1, LC-ωPBE-D3(BJ) 10.4, CCSD(T) 9.1 (on 188). Between like-charged cases that differ only in the ion or the ligand, the 2741 changes were off by 121% of their measured mean size, and 93% of the 1754 of a power of ten or more had the right sign. Within one oxidation state, the 2708 changes were off by 120% of their measured mean size, and 93% of the 1736 of a power of ten or more had the right sign. The check of ωB97M-V, whose marks were 2 powers of ten, 50% and 85%, was missed."], "members": [{"member": "1,2,4-triazole, as C₂H₂N₃⁻", "note": "[Au(H₂O)₂]⁺ + C₂H₂N₃⁻ ⇌ [Au(C₂H₃N₃)(OH)] + H₂O.", "ωB97M-V": 19.9, "PBE0-D3(BJ)": 23.0, "r²SCAN-D4": 23.9, "LC-ωPBE-D3(BJ)": 22.5, "CCSD(T)": 22.3}, {"member": "5-aminotetrazolate, as CH₂N₅⁻", "note": "[Au(H₂O)₂]⁺ + CH₂N₅⁻ ⇌ [Au(CH₂N₅)(H₂O)] + H₂O.", "ωB97M-V": 15.8, "PBE0-D3(BJ)": 18.1, "r²SCAN-D4": 18.4, "LC-ωPBE-D3(BJ)": 17.3, "CCSD(T)": 17.5}, {"member": "acetate, as C₂H₃O₂⁻", "note": "[Au(H₂O)₂]⁺ + C₂H₃O₂⁻ ⇌ [Au(C₂H₃O₂)(H₂O)] + H₂O.", "ωB97M-V": 9.6, "PBE0-D3(BJ)": 10.4, "r²SCAN-D4": 11.6, "LC-ωPBE-D3(BJ)": 9.6, "CCSD(T)": 11.3}, {"member": "acetylacetonate, as C₅H₇O₂⁻", "note": "[Au(H₂O)₂]⁺ + C₅H₇O₂⁻ ⇌ [Au(C₅H₇O₂)(H₂O)] + H₂O.", "ωB97M-V": 19.2, "PBE0-D3(BJ)": 20.4, "r²SCAN-D4": 20.0, "LC-ωPBE-D3(BJ)": 20.2, "CCSD(T)": 22.8}, {"member": "benzotriazole, as C₆H₄N₃⁻", "note": "[Au(H₂O)₂]⁺ + C₆H₄N₃⁻ ⇌ [Au(C₆H₄N₃)(H₂O)] + H₂O.", "ωB97M-V": 18.1, "PBE0-D3(BJ)": 20.2, "r²SCAN-D4": 20.4, "LC-ωPBE-D3(BJ)": 19.7, "CCSD(T)": 20.1}, {"member": "bromide, as Br⁻", "note": "[Au(H₂O)₂]⁺ + Br⁻ ⇌ [AuBr(H₂O)] + H₂O.", "ωB97M-V": 18.5, "PBE0-D3(BJ)": 20.0, "r²SCAN-D4": 19.6, "LC-ωPBE-D3(BJ)": 18.8, "CCSD(T)": 20.8}, {"member": "chloride, as Cl⁻", "note": "[Au(H₂O)₂]⁺ + Cl⁻ ⇌ [AuCl(H₂O)] + H₂O.", "ωB97M-V": 18.1, "PBE0-D3(BJ)": 19.7, "r²SCAN-D4": 19.7, "LC-ωPBE-D3(BJ)": 18.6, "CCSD(T)": 20.7}, {"member": "glycinate, as C₂H₄NO₂⁻", "note": "[Au(H₂O)₂]⁺ + C₂H₄NO₂⁻ ⇌ [Au(C₂H₄NO₂)(H₂O)] + H₂O.", "ωB97M-V": 15.1, "PBE0-D3(BJ)": 17.1, "r²SCAN-D4": 17.3, "LC-ωPBE-D3(BJ)": 16.2, "CCSD(T)": 17.6}, {"member": "imidazole, as C₃H₃N₂⁻", "note": "[Au(H₂O)₂]⁺ + C₃H₃N₂⁻ ⇌ [Au(C₃H₄N₂)(OH)] + H₂O.", "ωB97M-V": 27.0, "PBE0-D3(BJ)": 30.1, "r²SCAN-D4": 30.9, "LC-ωPBE-D3(BJ)": 29.8, "CCSD(T)": 29.6}, {"member": "iodide, as I⁻", "note": "[Au(H₂O)₂]⁺ + I⁻ ⇌ [AuI(H₂O)] + H₂O.", "ωB97M-V": 19.1, "PBE0-D3(BJ)": 20.7, "r²SCAN-D4": 20.1, "LC-ωPBE-D3(BJ)": 19.2, "CCSD(T)": 21.5}, {"member": "nitrate, as NO₃⁻", "note": "[Au(H₂O)₂]⁺ + NO₃⁻ ⇌ [Au(NO₃)(H₂O)] + H₂O.", "ωB97M-V": 3.0, "PBE0-D3(BJ)": 3.4, "r²SCAN-D4": 4.8, "LC-ωPBE-D3(BJ)": 2.8, "CCSD(T)": 4.7}, {"member": "pyrazole, as C₃H₃N₂⁻", "note": "[Au(H₂O)₂]⁺ + C₃H₃N₂⁻ ⇌ [Au(C₃H₄N₂)(OH)] + H₂O.", "ωB97M-V": 26.3, "PBE0-D3(BJ)": 29.6, "r²SCAN-D4": 30.4, "LC-ωPBE-D3(BJ)": 29.2, "CCSD(T)": 28.5}], "agreement": {"margin": 0.5, "all methods": {"on_each_member's_sign": {"agree": 12, "disagree": 0}, "on_each_pair's_order": {"agree": 53, "disagree": 2, "too_close_to_tell": 11}}, "PBE0-D3(BJ) against ωB97M-V": {"on_each_member's_sign": {"agree": 12, "disagree": 0}, "on_each_pair's_order": {"agree": 58, "disagree": 0, "too_close_to_tell": 8}, "mean_difference": 1.92, "mean_absolute_difference_as_percent_of_the_mean_size": 11.0, "mean_absolute_difference_in_changes_between_members_as_percent_of_their_mean_size": 15.3}, "r²SCAN-D4 against ωB97M-V": {"on_each_member's_sign": {"agree": 12, "disagree": 0}, "on_each_pair's_order": {"agree": 55, "disagree": 0, "too_close_to_tell": 11}, "mean_difference": 2.28, "mean_absolute_difference_as_percent_of_the_mean_size": 13.1, "mean_absolute_difference_in_changes_between_members_as_percent_of_their_mean_size": 19.1}, "LC-ωPBE-D3(BJ) against ωB97M-V": {"on_each_member's_sign": {"agree": 12, "disagree": 0}, "on_each_pair's_order": {"agree": 59, "disagree": 0, "too_close_to_tell": 7}, "mean_difference": 1.18, "mean_absolute_difference_as_percent_of_the_mean_size": 7.0, "mean_absolute_difference_in_changes_between_members_as_percent_of_their_mean_size": 18.4}, "CCSD(T) against ωB97M-V": {"on_each_member's_sign": {"agree": 12, "disagree": 0}, "on_each_pair's_order": {"agree": 60, "disagree": 0, "too_close_to_tell": 6}, "mean_difference": 2.31, "mean_absolute_difference_as_percent_of_the_mean_size": 13.2, "mean_absolute_difference_in_changes_between_members_as_percent_of_their_mean_size": 8.2}}}, {"quantity": "the product's shortest bond from the centre to that ligand, in Å", "methods_and_checks": ["B3LYP-D4 in C-PCM water, with no outer waters. Each species' form was chosen by ωB97M-V, allowing for outer waters, and so needn't be its lowest without them, or in another method."], "members": [{"member": "1,2,4-triazole, as C₂H₂N₃⁻", "note": "In [Au(C₂H₃N₃)(OH)].", "B3LYP-D4": 2.027}, {"member": "5-aminotetrazolate, as CH₂N₅⁻", "note": "In [Au(CH₂N₅)(H₂O)].", "B3LYP-D4": 1.999}, {"member": "acetate, as C₂H₃O₂⁻", "note": "In [Au(C₂H₃O₂)(H₂O)].", "B3LYP-D4": 2.025}, {"member": "acetylacetonate, as C₅H₇O₂⁻", "note": "In [Au(C₅H₇O₂)(H₂O)].", "B3LYP-D4": 2.084}, {"member": "benzotriazole, as C₆H₄N₃⁻", "note": "In [Au(C₆H₄N₃)(H₂O)].", "B3LYP-D4": 1.996}, {"member": "bromide, as Br⁻", "note": "In [AuBr(H₂O)].", "B3LYP-D4": 2.405}, {"member": "chloride, as Cl⁻", "note": "In [AuCl(H₂O)].", "B3LYP-D4": 2.28}, {"member": "glycinate, as C₂H₄NO₂⁻", "note": "In [Au(C₂H₄NO₂)(H₂O)].", "B3LYP-D4": 2.045}, {"member": "imidazole, as C₃H₃N₂⁻", "note": "In [Au(C₃H₄N₂)(OH)].", "B3LYP-D4": 2.03}, {"member": "iodide, as I⁻", "note": "In [AuI(H₂O)].", "B3LYP-D4": 2.568}, {"member": "nitrate, as NO₃⁻", "note": "In [Au(NO₃)(H₂O)].", "B3LYP-D4": 2.046}, {"member": "pyrazole, as C₃H₃N₂⁻", "note": "In [Au(C₃H₄N₂)(OH)].", "B3LYP-D4": 2.029}]}]}